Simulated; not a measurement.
{"formula": "Er2Mn3Si5", "space_group": "P4/mnc", "property": "plasma frequency and Fermi velocity", "method": {"name": "r²SCAN", "program": "Our DFT code and BoltzTraP2 26.3.1", "known_error": "In our tests on 28 metals, its plasma frequencies missed the measured ones by 13% in the median and were mostly too high, most of all in the magnets Fe and FeSn, at 1.7 and 2.6 times the measured."}, "notes": ["BoltzTraP2 interpolated the bands from 955 irreducible k-points. The sums over the Fermi surface are at 300 K, without spin–orbit coupling. The plasma frequency is Drude's, unscreened. All electrons are taken to have one mean free path λ, which isn't calculated. Correlations that make electrons heavier are left out.", "These are the figures of the magnetic order that is given, and can change much with that order.", "The remaining notes are on the crystal's structure and ground state.", "Er is calculated as trivalent, with its 4f electrons held in the core, so their moment and levels are left out. Its PAW file is pslibrary's, regenerated with an added f projector that was set by agreement with VASP.", "r²SCAN can give a metal moments that are too large, or that the real one lacks, and can choose the wrong order."], "caution": "The crystal's structure or ground state is in some doubt; see the notes after the results.", "structure": {"cell": {"a": 10.553, "c": 5.455}, "sites": [["Er", "8h", 0.0742, 0.24, 0], ["Mn", "4d", 0, 0.5, 0.25], ["Mn", "8h", 0.3612, 0.618, 0], ["Si", "4e", 0, 0, 0.2258], ["Si", "8g", 0.1755, 0.6755, 0.25], ["Si", "8h", 0.1827, 0.4785, 0]], "relaxed_in": "r²SCAN", "starting_structure": "a measured one from the Crystallography Open Database"}, "values": {"plasma_frequency_eV": 1.71, "rms_fermi_velocity_1e5_m_per_s": 2.07, "resistivity_times_mean_free_path_1e-16_ohm_m2": 38.9, "lowest_plasma_frequency_eV": 1.27, "highest_plasma_frequency_eV": 2.35, "resistivity_times_mean_free_path_along_best_axis_1e-16_ohm_m2": 22.0, "resistivity_times_mean_free_path_along_worst_axis_1e-16_ohm_m2": 63.2, "spin_polarisation_of_current_percent": 7}, "ground_state": {"method": "r²SCAN", "program": "our DFT code", "energy_above_hull_meV_per_atom": 0, "magnetic_order_without_4f_moments": "ferrimagnetic", "kind_of_order_is_decided_in_this_method": false}, "notes_on_the_results": {"notes": ["The plasma frequency is 1.27 eV in the ab plane and 2.35 along c, with a root mean square of 1.71.", "The resistivity times λ is 63.2 × 10⁻¹⁶ Ω m² in the ab plane and 22.0 along c, with a harmonic mean of 38.9.", "The mean plasma frequency is 1.25 eV for the majority spin and 1.17 eV for the minority spin, which add in squares. In these sums the two spins have 0.23 and 0.17 states per eV and atom, with root-mean-square velocities of 1.99 and 2.18 × 10⁵ m/s. With one relaxation time, the current's spin polarisation is 7%, in favour of the majority spin.", "The remaining notes are on the crystal's structure and ground state.", "Learned potentials relaxed some other structures of this formula and put them higher, and DFT didn't calculate them, so one may still be lower.", "The magnetic order is undecided, since the lowest states are too close to rank with confidence.", "In its magnetic order, a distortion shifts atoms by up to 0.06 Å, which is averaged out in the structure that is given."]}, "run_times": {"this_property": ["Our DFT code, r²SCAN single point with band energies, 17 runs (40 atoms, 192 k-points, spin-polarised): from 1.9 min (bands at 56 k-points) to 7.2 min (bands at 239 k-points) on 16 vCPUs (Intel Xeon), summing to 81 min.", "BoltzTraP2, band interpolation and Boltzmann transport, 5 runs (40 atoms): from 3 s (22 bands, 30 irreducible k-points) to 10 s (24 bands, 955 irreducible k-points) on 4 vCPUs (AMD EPYC), summing to 24 s.", "Together these used 22 vCPU-hours."]}}